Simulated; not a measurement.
{"formula": "NaTlCdCl4", "space_group": "P2_1/m", "property": "Bader charges", "method": {"name": "r²SCAN+rVV10, with Bader's analysis of the density", "program": "our DFT code", "known_error": "In our tests on over 100 crystals, our DFT code's and VASP's mean charges of an element differed by 0.01 e in the median, and by about 0.3 e at most, in perchlorates, where our DFT code's match a calculation with all the electrons."}, "notes": ["A Bader charge is not an oxidation state: in a salt it's usually smaller, and in an alloy it also counts how the atoms share the space.", "Our own script averages the atoms' charges, and gives any maximum of the density on a bond between two like atoms of a non-metal or metalloid to those atoms.", "The values leave out spin–orbit coupling.", "The remaining notes are on the crystal's structure and ground state.", "Without spin–orbit coupling, the gap in r²SCAN+rVV10 of a halide of Tl or Pb is typically about 10% too narrow.", "With spin–orbit coupling a gap in r²SCAN+rVV10 is usually too narrow, so it needn't be nearer the real one than the gap without."], "values": {"mean_charges_e": {"Na": 0.89, "Tl": 0.78, "Cd": 1.13, "Cl": -0.7}, "mean_basin_volumes_Å3": {"Na": 9.9, "Tl": 31.6, "Cd": 18.5, "Cl": 33.4}}, "structure": {"cell": {"a": 6.904, "b": 6.944, "c": 8.462, "beta": 106.81}, "sites": [["Na", "2e", 0.211, 0.25, 0.0577], ["Tl", "2e", 0.2263, 0.25, 0.5467], ["Cd", "2e", 0.7544, 0.25, 0.17], ["Cl", "2e", 0.5066, 0.25, 0.8973], ["Cl", "2e", 0.5628, 0.25, 0.3725], ["Cl", "4f", -0.0131, 0.4911, 0.7816]], "relaxed_in": "r²SCAN+rVV10", "starting_structure": "a calculated one from the Alexandria database"}, "ground_state": {"method": "r²SCAN+rVV10", "program": "our DFT code", "energy_above_hull_meV_per_atom": 103, "magnetic_order": "none"}, "run_times": {"this_property": ["Our DFT code, r²SCAN+rVV10 single point with Bader charges (14 atoms, 96 k-points): 6 s on 16 vCPUs (AMD EPYC)."]}}